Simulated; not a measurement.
{"formula": "AlN", "space_group": "P6_3mc", "property": "a dopant's or impurity's charge states, levels and formation energy", "of": {"defect": "Si on N's site"}, "series": ["Guests on N's site in AlN (P6_3mc)", "Si on N's site in different crystals"], "results": {"r²SCAN": {"method": {"name": "r²SCAN supercell at one k-point, searched from several starting structures in PBEsol, with more supplied afterwards, corrected for its size, and set against HSE06's band edges, with the energies of the states that are stable or nearly so from a larger supercell of 156 atoms", "program": "VASP 6.6.1 for the supercells and the alignment of the band edges, and our DFT code for the host's permittivities, gap in HSE06 and competing phases, with our own scripts for the search, the relaxations and the size correction", "known_error": "As it's run here, 23 levels of single acceptors were 0.20 eV from measured ones on average, or 48% of their mean depth, and mostly too deep. It gave no value for 1 more, which may be the harder ones. The tests of the method as it's run here weren't blind: the calculation, and our rules for which values count, were refined after results on those cases had been seen, though nothing was fitted to them. With earlier builds and no larger supercell, a blind test missed our pass mark on 15 acceptors, whose depths were 0.20 eV from measured ones on average (75% of the mean depth), and mostly too large. Localised holes have come out as much as 0.8 eV too deep, which for Zn in Ga₂O₃ was 108% of the measured depth. Formation energies were checked only for 8 interstitial 3d metals in Si, and were 0.43 eV (16%) from measured ones on average, and mostly too low.", "formation_energies": "They are VASP's, all lowered by 0.14 eV, which is our DFT code's difference from it on single points at a charge of −1, each with its own elements. That is because VASP's PAW files here are lighter."}, "values": {"host_band_gap_in_HSE06_eV": 5.6, "stable_charges": [5, 2, 1, 0, -1], "further_charges_may_be_stable": true, "transition_levels": [{"charges": "+5/+2", "above_valence_band_eV": 1.5, "below_conduction_band_eV": 4.09}, {"charges": "+2/+1", "above_valence_band_eV": 1.75, "below_conduction_band_eV": 3.84}, {"charges": "+1/0", "above_valence_band_eV": null, "below_conduction_band_eV": null}, {"charges": "0/-1", "rests_on": "the carrier's orbital in the distorted cell without it, which avoids self-interaction", "above_valence_band_eV": 3.06, "below_conduction_band_eV": 2.54, "kind": "hole localised at the defect"}], "formation_energy_with_fermi_level_at_valence_band_top_eV": {"+5": -2.66, "+4": -0.3, "+3": 0.4, "+2": 1.86, "+1": 3.61, "0": 6.0, "-1": 9.06}, "formation_energy_with_fermi_level_in_mid_gap_eV": 6.0, "growth_for_these_energies": {"favours_the_defect": "most", "chemical_potentials_from_elements_at_0_K_eV": {"Si": 0.0, "N": -3.26}, "in_equilibrium_with": ["elemental Al", "elemental Si"]}, "unpaired_electrons": {"+5": 0, "+2": null, "+1": 2, "0": 1, "-1": 0}}, "bader_charges": {"method": "Bader's partition of r²SCAN's density in our DFT code, on VASP's structures and spins, in units of e. They are usually much smaller than formal charges.", "by_the_cell's_charge": {"+5": {"guest": 1.69, "atom_that_it_replaces": -2.5, "nearest_neighbours": [{"element": "N", "count": 3, "mean_charge": -2.48, "in_the_perfect_crystal": -2.5}]}, "+2": {"guest": -1.13, "atom_that_it_replaces": -2.5, "nearest_neighbours": [{"element": "Al", "count": 4, "mean_charge": 2.44, "in_the_perfect_crystal": 2.5}]}, "+1": {"guest": -1.69, "atom_that_it_replaces": -2.5, "nearest_neighbours": [{"element": "Al", "count": 4, "mean_charge": 2.43, "in_the_perfect_crystal": 2.5}]}, "−1": {"guest": -2.86, "atom_that_it_replaces": -2.5, "nearest_neighbours": [{"element": "Al", "count": 4, "mean_charge": 2.42, "in_the_perfect_crystal": 2.5}]}}}, "second_code": {"method": "Our DFT code repeated the stable states in r²SCAN as single points on VASP's structures and spins, with its own PAW files and its own energies of the elements. It then searched each for a lower electronic state, with the spin free and the atoms held. The structures, the band edges, any change in a larger supercell and any hydrogen-like estimate are taken from the first calculation, so those aren't checked. For a localised carrier only the closed shell at its structure was repeated, since its energy is taken from that.", "levels_above_valence_band": {"(+5/+2)": {"VASP_eV": 1.5, "dft_eV": 1.54, "difference_as_percent_of_the_gap": 0.6}, "(+2/+1)": {"VASP_eV": 1.75, "dft_eV": 1.75, "difference_as_percent_of_the_gap": 0.0}, "(0/−1)": {"VASP_eV": 3.06, "dft_eV": 3.04, "difference_as_percent_of_the_gap": -0.4}}, "formation_energy_from_the_elements_in_mid_gap": {"VASP_eV": 9.4, "dft_eV": 9.26, "difference_as_percent": -1.5}, "search_by_charge": {"+5": "It found no state more than 0.05 eV lower.", "+2": "It found no state more than 0.05 eV lower.", "+1": "It found no state more than 0.05 eV lower.", "−1": "It found no state more than 0.05 eV lower."}}}, "HSE06": {"method": {"name": "HSE06 supercell at one k-point, with the atoms relaxed from where r²SCAN left them after a search in PBEsol, and from the structures that were supplied afterwards, and corrected for its size, with r²SCAN's changes of energy in a larger supercell of 156 atoms", "program": "Our DFT code, after the semilocal runs in VASP 6.6.1, with our own scripts for the search, the relaxations and the size correction", "known_error": "As it's run here, 22 levels of single acceptors were 0.12 eV from measured ones on average, or 29% of their mean depth. It gave no value for 2 more, which may be the harder ones. The tests of the method as it's run here weren't blind: the calculation, and our rules for which values count, were refined after results on those cases had been seen, though nothing was fitted to them. It usually binds a localised hole less deeply than the study in r²SCAN does."}, "values": {"host_band_gap_eV": 5.6, "stable_charges": [5, 2, 1, 0, -1], "further_charges_may_be_stable": true, "transition_levels": [{"charges": "+5/+2", "above_valence_band_eV": 1.58, "below_conduction_band_eV": 4.01}, {"charges": "+2/+1", "above_valence_band_eV": 1.64, "below_conduction_band_eV": 3.95}, {"charges": "+1/0", "above_valence_band_eV": 2.26, "below_conduction_band_eV": 3.34}, {"charges": "0/-1", "above_valence_band_eV": 2.9, "below_conduction_band_eV": 2.7}], "capture_of_a_carrier": {"charge_before": 0, "captures": "electron", "zero_phonon_line_eV": 2.7, "relaxation_energy_eV": 0.7, "mean_phonon_energy_meV": 79, "huang_rhys_factor": 8.9, "classical_barrier_to_nonradiative_capture_eV": 1.43, "emission_peak_if_radiative_eV": 2.0, "emission_width_at_300_K_eV": 0.58}}}, "DD-RSH-CAM": {"method": {"name": "DD-RSH-CAM supercell at one k-point, with the atoms relaxed from where r²SCAN left them after a search in PBEsol, and from the structures that were supplied afterwards, and corrected for its size, with r²SCAN's changes of energy in a larger supercell of 156 atoms", "program": "Our DFT code, after the semilocal runs in VASP 6.6.1, with our own scripts for the search, the relaxations and the size correction", "known_error": "As it's run here, 20 levels of single acceptors were 0.53 eV from measured ones on average, or 122% of their mean depth, and mostly too deep. We count that as a miss. It gave no value for 4 more, which may be the harder ones. The tests of the method as it's run here weren't blind: the calculation, and our rules for which values count, were refined after results on those cases had been seen, though nothing was fitted to them. Localised holes have come out over 1 eV too deep, which for Li in MgO is over 150% of the measured depth."}, "values": {"host_band_gap_eV": 6.4, "stable_charges": [5, 2, 1, 0, -1], "further_charges_may_be_stable": true, "transition_levels": [{"charges": "+5/+2", "above_valence_band_eV": 2.18, "below_conduction_band_eV": 4.21}, {"charges": "+2/+1", "above_valence_band_eV": 2.22, "below_conduction_band_eV": 4.18}, {"charges": "+1/0", "above_valence_band_eV": 2.84, "below_conduction_band_eV": 3.55}, {"charges": "0/-1", "above_valence_band_eV": 3.49, "below_conduction_band_eV": 2.91}], "capture_of_a_carrier": {"charge_before": 0, "captures": "electron", "zero_phonon_line_eV": 2.91, "relaxation_energy_eV": 0.71, "mean_phonon_energy_meV": 80, "huang_rhys_factor": 8.9, "classical_barrier_to_nonradiative_capture_eV": 1.68, "emission_peak_if_radiative_eV": 2.19, "emission_width_at_300_K_eV": 0.59}}}}, "agreement": "The functionals r²SCAN, HSE06 and DD-RSH-CAM agree that this defect can turn positive (a donor level) or negative (an acceptor level), and that it is stable at a charge of +5, +2, +1, 0 and −1. A level counts here however deep it is, and needn't dope the crystal. Further charges may be stable in each. Of the levels that can be compared, (+5/+2) differs most: r²SCAN, HSE06 and DD-RSH-CAM put it 27%, 28% and 34% of the way up their gaps, and differ by 7% of the gap. Levels that aren't settled in r²SCAN are left out of this comparison, and may differ more. These results aren't independent: they share the structures that were supplied, the hybrids otherwise start from r²SCAN's structures and spins, or from each other's, and try no other charge, and r²SCAN takes HSE06's band edges.", "formation_energy_from_the_elements_in_mid_gap": {"about": "The guest comes from its element at 0 K, and any atom that it replaces returns to its own, so no compound limits their chemical potentials. The Fermi level is in the middle of HSE06's gap, and each method has its own lowest charge there. The elements have r²SCAN's structures and magnetic orders in each method, but for weak moments and moves worth under 0.05 eV, and any change that r²SCAN found in a larger supercell is added in each. Unless it's noted otherwise, the r²SCAN and rev-vdW-DF2 values are VASP's, shifted by our DFT code's difference from it on single points in r²SCAN. The HSE06 value comes from the same code and supercells as its levels, with no dispersion forces. The rev-vdW-DF2 value comes from single points in VASP on r²SCAN's structures and spins, at each charge within 0.5 eV of the lowest in r²SCAN. HSE06's and rev-vdW-DF2's formation energies haven't been checked against measurements.", "r²SCAN": {"program": "VASP, shifted towards our DFT code", "charge": 0, "energy_eV": 9.26}, "HSE06": {"program": "our DFT code", "charge": 0, "energy_eV": 8.94, "by_charge_with_fermi_level_at_valence_band_top_eV": {"+5": 0.29, "+2": 5.04, "+1": 6.68, "0": 8.94, "−1": 11.83}}, "rev-vdW-DF2": {"no_value": "In r²SCAN the state in mid-gap has a localised carrier that this functional isn't expected to hold, so it wasn't run."}, "agreement": {"on_the_sign": "they agree", "spread_eV": 0.32, "spread_as_percent_of_the_mean_size": 4}}, "explaining_quantities": {"about": "These are for the first supercell, and the charges that came out stable, except those whose energy is only an estimate. Each functional relaxes from the last one's structure, and stops once it's predicted to gain under 8 meV more (16 in r²SCAN, after its first step), so distances may be a few hundredths of an Å off its own minimum, or still the last one's. One k-point can split bonds that should be equal, by as much as 6% for a soft centre in a narrow gap, and so a splitting of that size doesn't show a real distortion. A guest's move off its site may be false too. Orbitals are Kohn–Sham ones at the supercell's one k-point, which misses the band edges, and count from that functional's own valence-band top with no correction for the cell's charge, so they aren't transition levels. The nearest atoms needn't all be bonded.", "host_band_edges_on_r²SCAN's_structure_with_the_mean_potentials_aligned": {"r²SCAN": {"valence_band_top_eV": 0.0, "conduction_band_bottom_eV": 4.91}, "HSE06": {"valence_band_top_eV": -0.65, "conduction_band_bottom_eV": 4.95}}, "host_static_permittivity_in_r²SCAN_principal_values": [7.8, 7.8, 9.2], "r²SCAN": {"moments_and_shares": "within VASP's atomic spheres", "nearest_atoms_of_the_replaced_atom_Å": {"Al": [1.89, 1.89, 1.89, 1.9]}, "by_charge": {"+5": {"nearest_atoms_Å": {"N": [1.79, 1.84, 1.84], "Al": [2.5]}, "guest_off_its_site_Å": 1.53, "largest_move_of_a_host_atom_Å": 1.65, "the_cell's_moment_μB": 0, "highest_filled_orbital": {"eV": 0.01, "percent_on_the_guest": 21}, "lowest_empty_orbital": {"eV": 4.23, "percent_on_the_guest": 22}}, "+2": {"is_settled": false, "no_atom_moved_in_this_functional": true, "nearest_atoms_Å": {"Al": [2.37, 2.37, 2.37, 2.39], "N": [2.91, 2.92, 2.92]}, "guest_off_its_site_Å": 0.33, "largest_move_of_a_host_atom_Å": 0.82, "the_cell's_moment_μB": 3, "moment_on_the_guest_μB": 0.68, "highest_filled_orbital": {"eV": 0.84, "percent_on_the_guest": 34}, "lowest_empty_orbital": {"eV": 2.12, "percent_on_the_guest": 42}}, "+1": {"no_atom_moved_in_this_functional": true, "nearest_atoms_Å": {"Al": [2.26, 2.29, 2.3, 2.38]}, "guest_off_its_site_Å": 0.18, "largest_move_of_a_host_atom_Å": 0.66, "the_cell's_moment_μB": 2, "moment_on_the_guest_μB": 0.46, "highest_filled_orbital": {"eV": 1.41, "percent_on_the_guest": 39}, "lowest_empty_orbital": {"eV": 2.34, "percent_on_the_guest": 42}}, "0": {"nearest_atoms_Å": {"Al": [2.22, 2.25, 2.25, 2.25]}, "guest_off_its_site_Å": 0.1, "largest_move_of_a_host_atom_Å": 0.45, "percent_of_the_trapped_carrier_on_the_guest": 41}, "-1": {"nearest_atoms_Å": {"Al": [2.18, 2.18, 2.18, 2.23]}, "guest_off_its_site_Å": 0.01, "largest_move_of_a_host_atom_Å": 0.34, "the_cell's_moment_μB": 0, "highest_filled_orbital": {"eV": 1.93, "percent_on_the_guest": 38}, "lowest_empty_orbital": {"eV": 5.7, "percent_on_the_guest": 0}}}}, "HSE06": {"moments_and_shares": "Hirshfeld's and Voronoi's, in our DFT code", "nearest_atoms_of_the_replaced_atom_Å": {"Al": [1.89, 1.89, 1.89, 1.9]}, "by_charge": {"+5": {"nearest_atoms_Å": {"N": [1.79, 1.83, 1.84], "Al": [2.5]}, "guest_off_its_site_Å": 1.52, "largest_move_of_a_host_atom_Å": 1.65, "the_cell's_moment_μB": 0, "highest_filled_orbital": {"eV": 0.15, "percent_on_the_guest": 29}, "lowest_empty_orbital": {"eV": 5.0, "percent_on_the_guest": 18}}, "+2": {"nearest_atoms_Å": {"Al": [2.39, 2.39, 2.39, 2.41], "N": [2.92, 2.93, 2.93]}, "guest_off_its_site_Å": 0.32, "largest_move_of_a_host_atom_Å": 0.84, "the_cell's_moment_μB": 3, "moment_on_the_guest_μB": 1.24, "highest_filled_orbital": {"eV": 1.08, "percent_on_the_guest": 36}, "lowest_empty_orbital": {"eV": 3.0, "percent_on_the_guest": 42}}, "+1": {"nearest_atoms_Å": {"Al": [2.26, 2.31, 2.31, 2.42]}, "guest_off_its_site_Å": 0.16, "largest_move_of_a_host_atom_Å": 0.68, "the_cell's_moment_μB": 2, "moment_on_the_guest_μB": 0.82, "highest_filled_orbital": {"eV": 1.67, "percent_on_the_guest": 40}, "lowest_empty_orbital": {"eV": 3.21, "percent_on_the_guest": 41}}, "0": {"nearest_atoms_Å": {"Al": [2.22, 2.26, 2.27, 2.27]}, "guest_off_its_site_Å": 0.11, "largest_move_of_a_host_atom_Å": 0.46, "the_cell's_moment_μB": 1, "moment_on_the_guest_μB": 0.4, "highest_filled_orbital": {"eV": 1.78, "percent_on_the_guest": 37}, "lowest_empty_orbital": {"eV": 3.25, "percent_on_the_guest": 40}}, "-1": {"nearest_atoms_Å": {"Al": [2.19, 2.19, 2.2, 2.24]}, "guest_off_its_site_Å": 0.02, "largest_move_of_a_host_atom_Å": 0.35, "the_cell's_moment_μB": 0, "highest_filled_orbital": {"eV": 2.1, "percent_on_the_guest": 38}, "lowest_empty_orbital": {"eV": 6.38, "percent_on_the_guest": 0}}}}, "DD-RSH-CAM": {"moments_and_shares": "Hirshfeld's and Voronoi's, in our DFT code", "nearest_atoms_of_the_replaced_atom_Å": {"Al": [1.89, 1.89, 1.89, 1.9]}, "by_charge": {"+5": {"nearest_atoms_Å": {"N": [1.77, 1.82, 1.83], "Al": [2.49]}, "guest_off_its_site_Å": 1.54, "largest_move_of_a_host_atom_Å": 1.66, "the_cell's_moment_μB": 0, "highest_filled_orbital": {"eV": 0.4, "percent_on_the_guest": 32}, "lowest_empty_orbital": {"eV": 6.02, "percent_on_the_guest": 17}}, "+2": {"nearest_atoms_Å": {"Al": [2.38, 2.38, 2.39, 2.42], "N": [2.93, 2.94, 2.94]}, "guest_off_its_site_Å": 0.31, "largest_move_of_a_host_atom_Å": 0.83, "the_cell's_moment_μB": 3, "moment_on_the_guest_μB": 1.26, "highest_filled_orbital": {"eV": 1.09, "percent_on_the_guest": 37}, "lowest_empty_orbital": {"eV": 3.88, "percent_on_the_guest": 42}}, "+1": {"nearest_atoms_Å": {"Al": [2.26, 2.3, 2.31, 2.42]}, "guest_off_its_site_Å": 0.16, "largest_move_of_a_host_atom_Å": 0.68, "the_cell's_moment_μB": 2, "moment_on_the_guest_μB": 0.83, "highest_filled_orbital": {"eV": 1.79, "percent_on_the_guest": 40}, "lowest_empty_orbital": {"eV": 4.13, "percent_on_the_guest": 41}}, "0": {"nearest_atoms_Å": {"Al": [2.23, 2.26, 2.27, 2.27]}, "guest_off_its_site_Å": 0.11, "largest_move_of_a_host_atom_Å": 0.46, "the_cell's_moment_μB": 1, "moment_on_the_guest_μB": 0.41, "highest_filled_orbital": {"eV": 1.96, "percent_on_the_guest": 38}, "lowest_empty_orbital": {"eV": 4.25, "percent_on_the_guest": 40}}, "-1": {"nearest_atoms_Å": {"Al": [2.2, 2.2, 2.2, 2.24]}, "guest_off_its_site_Å": 0.02, "largest_move_of_a_host_atom_Å": 0.36, "the_cell's_moment_μB": 0, "highest_filled_orbital": {"eV": 2.28, "percent_on_the_guest": 39}, "lowest_empty_orbital": {"eV": 7.29, "percent_on_the_guest": 0}}}}}, "structure": {"host": {"relaxed_in": "r²SCAN", "relaxed_by": "our DFT code", "cell": {"a": 3.107, "c": 4.979}, "sites": [["Al", "2b", "1/3", "2/3", 0], ["N", "2b", "1/3", "2/3", 0.3816]], "starting_structure": "a measured one from the Crystallography Open Database"}, "defect_in_r²SCAN": {"supercell_vectors_Å": [[7.768, 2.691, -4.979], [-1.554, 8.072, -4.979], [7.768, 2.691, 4.979]], "the_16_nearest_atoms_from_the_guest_by_charge_Å": {"+5": [["N", 0.0, 0.22, -1.78], ["N", 1.38, 1.13, 0.44], ["N", -1.38, 1.14, 0.43], ["Al", 0.01, 1.65, 1.88], ["Al", -1.61, 1.23, -1.65], ["Al", 1.62, 1.23, -1.66], ["Al", 0.02, -1.53, -2.36], ["Al", -1.6, -2.4, 0.96], ["Al", 1.66, -2.41, 0.98], ["Al", 3.08, 0.28, 0.96], ["Al", -3.09, 0.28, 0.95], ["N", 0.01, 0.38, 3.26], ["N", -3.06, -1.48, 0.33], ["N", 3.09, -1.48, 0.33], ["Al", -1.63, 3.11, 0.78], ["Al", 1.65, 3.09, 0.79]], "+2, not settled": [["Al", -0.02, 2.11, 1.08], ["Al", -1.84, -1.04, 1.08], ["Al", 1.83, -1.06, 1.08], ["Al", -0.01, 0.0, -2.39], ["N", 1.6, -0.92, -2.25], ["N", -1.62, -0.92, -2.25], ["N", -0.01, 1.86, -2.25], ["N", 1.55, 2.73, 0.33], ["N", -1.58, -2.71, 0.33], ["N", 3.15, 0.0, 0.34], ["N", 1.58, -2.73, 0.34], ["N", -1.59, 2.74, 0.34], ["N", -3.17, 0.0, 0.34], ["N", 1.56, -0.9, 2.92], ["Al", -0.01, 0.01, 3.44], ["N", -0.02, 1.82, 2.92]], "+1": [["Al", 1.81, -1.05, 0.85], ["Al", -0.11, 2.11, 0.91], ["Al", -1.88, -0.97, 0.91], ["Al", 0.0, 0.0, -2.38], ["N", -0.04, 1.86, -2.41], ["N", -1.63, -0.9, -2.4], ["N", 1.61, -0.93, -2.45], ["N", 1.51, 2.73, 0.18], ["N", -1.61, -2.68, 0.18], ["N", 3.19, 0.0, 0.17], ["N", 1.59, -2.77, 0.17], ["Al", -0.04, 0.02, 3.24], ["N", -1.65, 2.81, 0.17], ["N", -3.26, 0.02, 0.17], ["N", 1.55, -0.9, 2.73], ["N", -0.05, 1.85, 2.76]], "0": [["Al", 1.79, -1.03, 0.82], ["Al", -1.87, -0.95, 0.83], ["Al", -0.11, 2.09, 0.83], ["Al", -0.04, 0.02, -2.25], ["Al", -0.04, 0.02, 3.08], ["N", -1.63, -2.67, 0.1], ["N", 1.5, 2.74, 0.1], ["N", 1.58, -0.91, -2.55], ["N", -1.66, -0.89, -2.53], ["N", -0.06, 1.89, -2.53], ["N", 1.58, -2.75, 0.09], ["N", 3.18, 0.01, 0.09], ["N", 1.59, -0.91, 2.69], ["N", -1.65, 2.81, 0.09], ["N", -3.26, 0.02, 0.09], ["N", -1.67, -0.89, 2.68]], "-1": [["Al", -1.79, -1.02, 0.71], ["Al", 1.78, -1.03, 0.71], ["Al", -0.01, 2.06, 0.71], ["Al", -0.02, 0.01, -2.23], ["Al", -0.02, 0.01, 2.91], ["N", -1.63, -2.76, 0.01], ["N", 1.57, 2.79, 0.01], ["N", 1.59, -0.92, -2.62], ["N", 1.63, -0.94, 2.6], ["N", 1.62, -2.77, 0.01], ["N", 3.22, -0.02, 0.01], ["N", -1.63, -0.91, -2.62], ["N", -0.02, 1.86, -2.62], ["N", -1.66, -0.93, 2.6], ["N", -0.02, 1.91, 2.6], ["N", -3.23, -0.01, 0.01]]}}}, "notes": {"on all the methods": ["Charges from +5 to −1 were calculated, in a supercell of 64 atoms whose images lie 9.6 Å apart. There, at one mean-value k-point, away from Γ, VASP relaxed 91 defect structures with PBEsol, and then, with r²SCAN, the best at each charge that the defect held. A relaxation stops, often at its first step in the second functional, once it is predicted to gain under 4 meV more in the first or 8 meV in the second (16 after its first step), and that gain is counted. One that runs out of steps may have up to 50 meV left. The size correction (after Kumagai and Oba) uses a static permittivity of 7.8 to 9.2 by axis. Of the structures in PBEsol, 40 began from random distortions, at charges of +5, +3, +2, +1, 0 and −1. Where PBEsol left other forms near the best there, the lowest few were relaxed in r²SCAN too. Last, twelve in PBEsol began from the best structure of a nearby charge. That stage found no clearly lower state that is counted. Since the first supercell's size can decide between close structures, two more of them, at a charge of +5, were relaxed in r²SCAN in a larger one too. No clearly lower state came of that. After all that, one more structure was supplied, since other runs of ours suggested a lower state or a further stable charge. At +2 there was one from an earlier pass of this study, which only a hybrid had reached. That one was relaxed in r²SCAN in the first supercell and, if it was sound there, in the larger one, which decides. At +2 it gave no clearly lower state that is counted in r²SCAN.", "No charge more positive than +5 was calculated, though it may reach one, so a level may be missing, and the formation energy too high.", "Only the nearest neighbours are listed, so longer bonds may be left out.", "Every value leaves out spin–orbit coupling, which in r²SCAN hardly changes the host's gap.", "The host was relaxed with its symmetry kept. On a coarser k-mesh that both codes took, VASP's gap with the supercell's PAW files differs from our DFT code's in HSE06 by −0.013 eV (−0.2%), and in DD-RSH-CAM by −0.056 eV (−0.9%). The conduction-band bottom is set by our DFT code's gap, so depths below it from VASP's cells would change by as much against VASP's own.", "DD-RSH-CAM's share of exact exchange comes from the electronic permittivity in r²SCAN, and wasn't made self-consistent. Fitted to the screening in the random-phase approximation on r²SCAN's bands, its inverse range is 1.43 Å⁻¹.", "The search can still miss a lower structure. In 91 settled defects of a random sample, twelve further random starting structures at each charge that they held lowered the least energy at some Fermi level by over 0.1 eV in 11, in r²SCAN's first supercell. The median of those falls was 0.4 eV (17% of the gap), and the largest 1.9 eV. Counting unstable charges too, 27 of 424 states fell by over 0.1 eV. This record's values include no such further random structures.", "To scale any error here, 0.1 eV is 1.8% of this crystal's gap in HSE06. The tests and other runs of ours that the methods' notes cite mostly used earlier builds of the programs."], "on r²SCAN": ["Aligned by the mean electrostatic potential, HSE06's valence-band top lies 0.65 eV below r²SCAN's, and its conduction-band bottom 0.04 eV above r²SCAN's, whose gap is 4.91 eV with the supercell's settings. Unless it is said below, a deep level stays put while those edges move, so its depth changes by that edge's shift.", "With r²SCAN, VASP also relaxed the states that are stable or nearly so in a larger supercell, of 156 atoms whose images lie 12.3 Å apart, and corrected them likewise. That changed their energies by +0.54 eV at +5, +0.61 eV at +4, −0.06 eV at +3, −0.10 eV at +2, −0.07 eV at +1, +0.01 eV at 0, −0.01 eV at 0 with the hole trapped and +0.03 eV at −1. The results include those changes, while the structures and the relaxation that follows a capture are the first cell's. Any other charge takes the change of the nearest one that was repeated without a trapped carrier. Counting from the valence-band top, the first cell alone gave (+5/+2) at 1.72 eV; (+2/+1) at 1.72 eV; (+1/0) at 2.33 eV; (0/−1) at 3.02 eV. A still larger cell might move (+5/+2) by up to as much again, either way.", "The level (+5/+2) takes more than one electron at once (negative U), and there the charge +4 lies 0.85 eV higher and +3 lies 0.05 eV higher. The level (+1/0) isn't settled, since if the localised hole comes out too deep, it comes out too near the valence band. The crossing (+1/−1) doesn't depend on that, and lies 2.73 eV above the valence-band top. At the level (0/−1) the hole is localised on a single Si (one with 4 Al neighbours). Its energy is taken from the orbital that it empties, in the distorted cell with that orbital filled, since r²SCAN would spread it out, and moves with the valence-band top from r²SCAN to HSE06.", "At a charge of −1, it has 4 Al at 2.18 to 2.23 Å, where N had 4 Al at 1.89 Å. At a charge of +1, with two unpaired electrons and 42% of the atoms' spin on one Si, it has 4 Al at 2.26 to 2.38 Å, where N had 4 Al at 1.89 Å. At a charge of +2, with three unpaired electrons and 42% of the atoms' spin on one Si, it has 4 Al at 2.38 Å, where N had 4 Al at 1.89 Å, and lies 0.3 Å off the site, and one Al atom has moved 0.8 Å away from the defect's site. At a charge of +5, it has 3 N at 1.79 to 1.84 Å, where N had 4 Al at 1.89 Å (of which 4 Al are now 2.50 to 3.09 Å away), and lies 1.5 Å off the site, and one Al atom has moved 1.7 Å away from the defect's site. At a charge of 0 the defect has the localised hole. 41% of its orbital is on one Si, with 19% in all on two N and 17% in all on two Al nearby. The Si's 4 bonds to Al, of 2.18 to 2.23 Å, lengthen by between 0.03 and 0.08 Å.", "The following capture's numbers are only for information, and aren't settled, since the carrier is loosely trapped, and in an earlier test in GaN such a one's emission came out 0.8 eV too low, or 23% of its gap. At a charge of 0 the defect can capture an electron from the conduction-band bottom, which frees 2.54 eV. The atoms then move, by 1.3 amu^½ Å in mass-weighted distance, and give 0.67 eV to phonons, so the emission peaks at 1.87 eV. Of that relaxation, 0.26 eV is the correction for the cell's size, mostly for the ions' polarisation beyond it. The motion and its forces are only those within the cell. By the forces that set off that motion, the phonons' mean energy is 78 meV, and so the Huang–Rhys factor is 8.5. That makes the band 0.54 eV wide at half its height in the cold, and 0.56 eV at 300 K. The two states' parabolas cross 1.3 eV up, which is the classical barrier to capture without light. Any error in HSE06's gap passes into these energies.", "The spin isn't settled, since in the first supercell, with one unpaired electron the charge of +2 lies only about 0.02 eV higher than with three. At a charge of +5 the correction for the cell's size is 5.6 eV. It takes the charge as a point, and hasn't been tested here at so high a charge, so what rests on that state is less sure than usual.", "These numbers aren't settled, and are only for information. Counted from the valence-band top, the runs put the level (+1/0) at 2.39 eV.", "N₂ is taken as no richer than at 1000 K and 1 bar, and all else is at 0 K. With the Fermi level less than 0.53 eV above the valence-band top its energy is below zero, so it would form until it had pushed the Fermi level back.", "The size correction reaches 5.7 eV in the first supercell, so the energy at a charge of +5, +4 and +3 is less sure. In GaN, two holes that spread as far over their neighbours as this one still came out about 0.2 eV too deep, or 6% of its gap, in the larger supercell. HSE06 often makes so wide a gap too narrow, by a few tenths of an eV or, in the widest, by over 2 eV, so levels may lie further from one edge or both than is given, and one just inside the true gap may be missed. The edges' error also passes into the formation energies of charged states, and of those with a shallow or localised carrier.", "The chemical potentials rest on energies at 0 K in r²SCAN, by our DFT code, of the elements, the host and any competing phases, each relaxed within its symmetry and searched for lower magnetic states in small cells. Those phases were picked from lists of known and predicted crystals by earlier calculations and learned potentials' estimates, so one may have been missed. Unmeasured cells that seem to be only the host with a little of the guest weren't counted."], "on HSE06": ["Our DFT code then relaxed the perfect cell and ten of the defect's structures in HSE06, on the same lattice. The perfect cell's atoms hardly moved. The valence-band top and the gap of 5.60 eV are HSE06's by our DFT code for the crystal's own cell, whose atoms were relaxed likewise, but on a k-mesh and with its symmetry kept. That hardly changed the gap.", "At each structure's end our DFT code searched for a lower electronic state, with the net spin free. The atoms were held in that search, so it can miss a state that is lower only once they have moved. For the states that count it found none more than 0.03 eV lower.", "Last, this hybrid relaxed the defect straight from each supplied structure. At +2 that gave no clearly lower state that is counted.", "With r²SCAN, VASP also relaxed the states that are stable or nearly so in a larger supercell, of 156 atoms whose images lie 12.3 Å apart, and corrected them likewise. That changed their energies by +0.54 eV at +5, +0.61 eV at +4, −0.06 eV at +3, −0.10 eV at +2, −0.07 eV at +1, −0.01 eV at 0 and +0.03 eV at −1. HSE06 wasn't run in that cell, and its energies at those charges are given the same changes. A still larger cell might move a level by up to as much again, either way. Any other charge takes the change of the nearest one that was repeated without a trapped carrier. Where its own hole is spread and not trapped, that state takes the change of the one without it.", "As the Fermi level rises through the gap, the defect's charge goes from +5 to +2, then +1, then 0, then −1. (+5/+2) lies 1.58 eV above the valence-band top and 4.01 eV below the conduction-band bottom. It takes more than one electron at once (negative U), and there the charge +4 lies 0.84 eV higher and +3 lies 0.12 eV higher. (+2/+1) lies 1.64 eV above the valence-band top and 3.95 eV below the conduction-band bottom. (+1/0) lies 2.26 eV above the valence-band top and 3.34 eV below the conduction-band bottom. (0/−1) lies 2.90 eV above the valence-band top and 2.70 eV below the conduction-band bottom.", "Counting from the valence-band top, the study from r²SCAN's energies, in the same gap, has (+5/+2) at 1.50 eV; (+2/+1) at 1.75 eV; (+1/0) unsettled at 2.39 eV; (0/−1) at 3.06 eV. That study's energy at a charge of 0 isn't plain r²SCAN's, whose self-interaction tends to spread a carrier. The trapped hole's energy is taken from its orbital, as calculated in the same structure without that carrier.", "At a charge of −1, it has 4 Al at 2.19 to 2.24 Å, where N had 4 Al at 1.89 Å. At a charge of 0, with one unpaired electron and 40% of the atoms' spin on one Si, it has 4 Al at 2.22 to 2.27 Å, where N had 4 Al at 1.89 Å. At a charge of +1, with two unpaired electrons and 41% of the atoms' spin on one Si, it has 4 Al at 2.26 to 2.42 Å, where N had 4 Al at 1.89 Å. At a charge of +2, with three unpaired electrons and 41% of the atoms' spin on one Si, it has 4 Al at 2.39 to 2.41 Å, where N had 4 Al at 1.89 Å, and lies 0.3 Å off the site, and one Al atom has moved 0.8 Å away from the defect's site. At a charge of +5, it has 3 N at 1.79 to 1.84 Å, where N had 4 Al at 1.89 Å (of which 4 Al are now 2.50 to 3.07 Å away), and lies 1.5 Å off the site, and one Al atom has moved 1.7 Å away from the defect's site.", "The defect's own relaxation in HSE06 gained 0.01 eV at +5, 0.02 eV at +4, 0.01 eV at +3, 0.01 eV at +2, 0.01 eV at +1, 0.01 eV at 0 and 0.01 eV at −1. With self-interaction taken out, the study in r²SCAN traps a hole 3.06 eV from the valence-band top, at a charge of 0. Methods can differ by half an eV or more on such a carrier, even on one structure.", "At a charge of 0 the defect can capture an electron from the conduction-band bottom, which frees 2.70 eV. The atoms then move, by 1.3 amu^½ Å in mass-weighted distance, and give 0.70 eV to phonons, so the emission peaks at 2.00 eV. Of that relaxation, 0.27 eV is the correction for the cell's size, mostly for the ions' polarisation beyond it. The motion and its forces are only those within the cell. By the forces that set off that motion, the phonons' mean energy is 79 meV, and so the Huang–Rhys factor is 8.9. That makes the band 0.55 eV wide at half its height in the cold, and 0.58 eV at 300 K. The two states' parabolas cross 1.4 eV up, which is the classical barrier to capture without light. Any error in HSE06's gap passes into these energies. Stiff modes rule the phonons' mean energy, so the Huang–Rhys factor is a lower bound. This hybrid's light, as it's calculated here, wasn't checked against measurement.", "At a charge of +5 the correction for the cell's size is 4.7 eV. It takes the charge as a point, and hasn't been tested here at so high a charge, so what rests on that state is less sure than usual.", "HSE06 often makes so wide a gap too narrow, by a few tenths of an eV or, in the widest, by over 2 eV, so levels may lie further from one edge or both than is given, and one just inside the true gap may be missed."], "on DD-RSH-CAM": ["Our DFT code then relaxed the perfect cell and ten of the defect's structures in DD-RSH-CAM, on the same lattice. The perfect cell's atoms hardly moved. The valence-band top and the gap of 6.40 eV are DD-RSH-CAM's by our DFT code for the crystal's own cell, whose atoms were relaxed likewise, but on a k-mesh and with its symmetry kept. That hardly changed the gap. DD-RSH-CAM's share of exact exchange falls from 100% at short range to 24% at long range, which is the inverse of the crystal's electronic permittivity, and is half way between at 0.3 Å.", "At each structure's end our DFT code searched for a lower electronic state, with the net spin free. The atoms were held in that search, so it can miss a state that is lower only once they have moved. For the states that count it found none more than 0.03 eV lower.", "Last, this hybrid relaxed the defect straight from each supplied structure. At +2 that gave no clearly lower state that is counted.", "With r²SCAN, VASP also relaxed the states that are stable or nearly so in a larger supercell, of 156 atoms whose images lie 12.3 Å apart, and corrected them likewise. That changed their energies by +0.54 eV at +5, +0.61 eV at +4, −0.06 eV at +3, −0.10 eV at +2, −0.07 eV at +1, −0.01 eV at 0 and +0.03 eV at −1. DD-RSH-CAM wasn't run in that cell, and its energies at those charges are given the same changes. A still larger cell might move a level by up to as much again, either way. Any other charge takes the change of the nearest one that was repeated without a trapped carrier. Where its own hole is spread and not trapped, that state takes the change of the one without it.", "As the Fermi level rises through the gap, the defect's charge goes from +5 to +2, then +1, then 0, then −1. (+5/+2) lies 2.18 eV above the valence-band top and 4.21 eV below the conduction-band bottom. It takes more than one electron at once (negative U), and there the charge +4 lies 0.83 eV higher and +3 lies 0.08 eV higher. (+2/+1) lies 2.22 eV above the valence-band top and 4.18 eV below the conduction-band bottom. (+1/0) lies 2.84 eV above the valence-band top and 3.55 eV below the conduction-band bottom. (0/−1) lies 3.49 eV above the valence-band top and 2.91 eV below the conduction-band bottom.", "Counting from the valence-band top, the study from r²SCAN's energies, in HSE06's gap of 5.6 eV, has (+5/+2) at 1.50 eV; (+2/+1) at 1.75 eV; (+1/0) unsettled at 2.39 eV; (0/−1) at 3.06 eV. That puts (+5/+2) 4.09 eV, (+2/+1) 3.84 eV and (0/−1) 2.54 eV below HSE06's conduction-band bottom. That study's energy at a charge of 0 isn't plain r²SCAN's, whose self-interaction tends to spread a carrier. The trapped hole's energy is taken from its orbital, as calculated in the same structure without that carrier.", "At a charge of −1, it has 4 Al at 2.20 to 2.24 Å, where N had 4 Al at 1.89 Å. At a charge of 0, with one unpaired electron and 41% of the atoms' spin on one Si, it has 4 Al at 2.23 to 2.27 Å, where N had 4 Al at 1.89 Å. At a charge of +1, with two unpaired electrons and 41% of the atoms' spin on one Si, it has 4 Al at 2.26 to 2.42 Å, where N had 4 Al at 1.89 Å. At a charge of +2, with three unpaired electrons and 42% of the atoms' spin on one Si, it has 4 Al at 2.38 to 2.42 Å, where N had 4 Al at 1.89 Å, and lies 0.3 Å off the site, and one Al atom has moved 0.8 Å away from the defect's site. At a charge of +5, it has 3 N at 1.77 to 1.83 Å, where N had 4 Al at 1.89 Å (of which 4 Al are now 2.49 to 3.11 Å away), and lies 1.5 Å off the site, and one Al atom has moved 1.7 Å away from the defect's site.", "The defect's own relaxation in DD-RSH-CAM gained 0.02 eV at +5, 0.03 eV at +4, 0.02 eV at +3, 0.02 eV at +2, 0.02 eV at +1, 0.01 eV at 0 and 0.02 eV at −1. With self-interaction taken out, the study in r²SCAN traps a hole 3.06 eV from the valence-band top, at a charge of 0. Methods can differ by half an eV or more on such a carrier, even on one structure.", "At a charge of 0 the defect can capture an electron from the conduction-band bottom, which frees 2.91 eV. The atoms then move, by 1.3 amu^½ Å in mass-weighted distance, and give 0.71 eV to phonons, so the emission peaks at 2.19 eV. Of that relaxation, 0.27 eV is the correction for the cell's size, mostly for the ions' polarisation beyond it. The motion and its forces are only those within the cell. By the forces that set off that motion, the phonons' mean energy is 80 meV, and so the Huang–Rhys factor is 8.9. That makes the band 0.56 eV wide at half its height in the cold, and 0.59 eV at 300 K. The two states' parabolas cross 1.7 eV up, which is the classical barrier to capture without light. Any error in DD-RSH-CAM's gap passes into these energies. Stiff modes rule the phonons' mean energy, so the Huang–Rhys factor is a lower bound. This hybrid's light, as it's calculated here, wasn't checked against measurement.", "At a charge of +5 the correction for the cell's size is 4.8 eV. It takes the charge as a point, and hasn't been tested here at so high a charge, so what rests on that state is less sure than usual."]}, "run_times": ["HSE06 single point, with a search for lower states, in our DFT code (64 atoms): 76 s on 8 vCPUs (AMD EPYC).", "HSE06 relaxation, with a search for lower states, in our DFT code, 2 runs (64 atoms): 37 to 109 s each on 8 vCPUs (AMD EPYC).", "HSE06 band edges of the host in our DFT code, 2 runs (4 atoms): 5 to 7 s each on 16 vCPUs (AMD EPYC, Intel Xeon).", "HSE06 relaxation of the host's own cell in our DFT code (4 atoms): 16 s on 8 vCPUs (Intel Xeon).", "HSE06 relaxation, with a search for lower states, in our DFT code, 9 runs (64 atoms): 10 to 16 s each on one H200.", "DD-RSH-CAM single point, with a search for lower states, in our DFT code (64 atoms): 127 s on 8 vCPUs (AMD EPYC).", "DD-RSH-CAM relaxation, with a search for lower states, in our DFT code, 2 runs (64 atoms): 60 to 188 s each on 8 vCPUs (AMD EPYC).", "DD-RSH-CAM band edges of the host in our DFT code (4 atoms): 6 s on 16 vCPUs (AMD EPYC).", "DD-RSH-CAM relaxation of the host's own cell in our DFT code (4 atoms): 20 s on 8 vCPUs (Intel Xeon).", "DD-RSH-CAM relaxation, with a search for lower states, in our DFT code, 9 runs (64 atoms): 15 to 31 s each on one H200.", "HSE06 single point, with a search for lower states, in our DFT code (64 atoms): 11 s on one H200.", "DD-RSH-CAM single point, with a search for lower states, in our DFT code (64 atoms): 9 s on one H200.", "HSE06 single point of a reference in our DFT code, 2 runs (2 atoms): 8 to 13 s each on 8 vCPUs (AMD EPYC).", "r²SCAN single point, with a search for lower states, in our DFT code, 6 runs (64 atoms): 21 to 48 s each on 8 vCPUs (AMD EPYC, Intel Xeon).", "r²SCAN single point of a reference in our DFT code, 2 runs (2 atoms): 3 s each on 8 vCPUs (AMD EPYC)."]}